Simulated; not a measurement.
{"formula": "Ba3Si4P6", "space_group": "P2_1/m", "property": "band gap", "method": {"name": "HSE06, without phonons or spin–orbit coupling, but for the values that name the coupling", "program": "dft", "known_error": "In our tests on 150 semiconductors to which it gave 1 to 4 eV, HSE06 missed the measured gap by 0.3 eV on average, and was up to about 1 eV too narrow in ionic ones."}, "notes": ["Coordinates of k are in the reciprocal axes of the conventional cell."], "structure": {"cell": {"a": 7.549, "b": 7.334, "c": 11.596, "beta": 99.35}, "sites": [["Ba", "2e", 0.0016, 0.25, 0.0065], ["Ba", "2e", 0.4123, 0.25, 0.6478], ["Ba", "2e", 0.9084, 0.25, 0.6373], ["Si", "2e", 0.3229, 0.25, 0.2974], ["Si", "2e", 0.8261, 0.25, 0.2973], ["Si", "4f", 0.4773, 0.5786, 0.9098], ["P", "2e", 0.1035, 0.25, 0.4129], ["P", "2e", 0.6032, 0.25, 0.4133], ["P", "4f", 0.2025, 0.5021, 0.8177], ["P", "4f", 0.2938, 0.0023, 0.1823]], "relaxed_in": "r²SCAN", "starting_structure": "a measured one from the Crystallography Open Database"}, "values": {"band_gap_eV": 1.08, "gap_type": "direct", "valence_top_at": "zone-boundary point k = (0, 0, 0.5)", "conduction_bottom_at": "zone-boundary point k = (0, 0, 0.5)", "least_direct_gap_eV": 1.08, "band_gap_with_spin_orbit_eV": 1.08}, "ground_state": {"method": "r²SCAN", "program": "dft", "energy_above_hull_meV_per_atom": 0, "band_gap_eV": 0.69, "magnetic_order": "none"}, "notes_on_the_results": {"notes": ["Spin–orbit coupling doesn't change the gap in r²SCAN on this structure, and so is taken not to change HSE06's."]}, "run_times": {"this_property": ["HSE06 single point with band energies (26 atoms, 24 k-points, bands at 1 k-point): 2.0 min on 32 vCPUs (AMD EPYC).", "r²SCAN+SOC single point with band energies (26 atoms, 24 k-points, with a search for the band edges): 14 min on 16 vCPUs (AMD EPYC).", "Together these used 4.8 vCPU-hours.", "Of these, the runs added for a study of the band edges with spin–orbit coupling used 3.7 vCPU-hours."]}}